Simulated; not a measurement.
{"formula": "Ca4HoO(BO3)3", "space_group": "Cm", "property": "electronic permittivity and Born charges", "method": {"name": "HSE06 perturbation theory, with the ions held, on the structure from r²SCAN", "program": "our DFT code", "known_error": "In our tests of HSE06 on 19 crystals without moments, the electronic permittivity was typically 2% from the measured one, and at worst 35% too low, but no tested crystal had 4f in the core."}, "notes": ["The indices and the reflectance, at normal incidence, hold well below the gap and above the vibrations, and the polarisability is by Clausius and Mossotti's relation. A single permittivity is a mean over directions, and the single index and the reflectance follow from the mean electronic permittivity. The principal indices are listed lowest first, and the birefringence is their spread.", "Tensors have x along a and y in the plane of a and b, and a Born tensor is that of the atom at its site's listed position, with a row for each direction of the field. An element's sites are numbered in the structure's order.", "The structure's stability wasn't tested in HSE06.", "The remaining notes are on the crystal's structure and ground state.", "Ho is calculated as trivalent, with its 4f electrons held in the core, so their moment and levels are left out. Its PAW file is pslibrary's, regenerated with an added f projector that was set by agreement with VASP.", "The gap in r²SCAN is usually too narrow, but the 4f levels that are left out, above all Pr's and Tb's, can really lie inside a wide gap, and make the real one narrower still."], "structure": {"cell": {"a": 8.05, "b": 15.956, "c": 3.514, "beta": 101.18}, "sites": [["Ca", "4b", 0, 0.1119, 0], ["Ca", "4b", 0.1198, 0.317, 0.324], ["Ho", "2a", 0.3619, 0, 0.6757], ["B", "2a", 0.7306, 0, 0.3717], ["B", "4b", 0.3078, 0.1936, 0.7534], ["O", "2a", 0.1912, 0, 0.0971], ["O", "2a", 0.556, 0, 0.2751], ["O", "4b", 0.1487, 0.1731, 0.5569], ["O", "4b", 0.3172, 0.4253, 0.42], ["O", "4b", 0.331, 0.2679, 0.9529], ["O", "4b", 0.4432, 0.14, 0.7471]], "relaxed_in": "r²SCAN", "starting_structure": "a calculated one from the Open Quantum Materials Database"}, "values": {"electronic_permittivity": 2.89, "refractive_index": 1.7, "principal_refractive_indices": [1.677, 1.709, 1.715], "birefringence": 0.038, "reflectance_below_the_gap": 0.067, "electronic_polarisability_Å3_per_formula_unit": 20.4, "electronic_permittivity_tensor": [[2.92, 0, 0.05], [0, 2.92, 0], [0.05, 0, 2.84]], "born_charges_e": [{"site": "Ca1", "mean": 2.41, "tensor": [[2.5, -0.11, 0.04], [-0.09, 2.33, -0.01], [0.06, -0.04, 2.4]]}, {"site": "Ca2", "mean": 2.37, "tensor": [[2.38, -0.11, 0.03], [-0.1, 2.4, -0.07], [0.03, -0.05, 2.32]]}, {"site": "Ho", "mean": 3.66, "tensor": [[3.23, 0, -0.27], [0, 3.54, 0], [-0.22, 0, 4.19]]}, {"site": "B1", "mean": 2.09, "tensor": [[2.85, 0, 0.58], [0, 2.82, 0], [0.51, 0, 0.61]]}, {"site": "B2", "mean": 1.95, "tensor": [[2.32, -0.37, 0.53], [-0.4, 2.22, 0.76], [0.54, 0.74, 1.33]]}, {"site": "O1", "mean": -2.29, "tensor": [[-2.3, 0, 0.09], [0, -1.87, 0], [0.07, 0, -2.68]]}, {"site": "O2", "mean": -2.02, "tensor": [[-2.85, 0, -0.24], [0, -1.44, 0], [-0.21, 0, -1.78]]}, {"site": "O3", "mean": -1.85, "tensor": [[-2.06, -0.22, -0.44], [-0.22, -1.71, -0.12], [-0.43, -0.12, -1.78]]}, {"site": "O4", "mean": -1.87, "tensor": [[-1.95, 0.41, -0.14], [0.4, -2.3, 0.11], [-0.13, 0.08, -1.37]]}, {"site": "O5", "mean": -1.86, "tensor": [[-1.63, 0, -0.11], [0.01, -2.28, -0.47], [-0.11, -0.49, -1.65]]}, {"site": "O6", "mean": -1.87, "tensor": [[-2.02, 0.31, 0.01], [0.28, -2.18, -0.18], [-0.03, -0.11, -1.41]]}]}, "ground_state": {"method": "r²SCAN", "program": "our DFT code", "energy_above_hull_meV_per_atom": 5, "magnetic_order_without_4f_moments": "none"}, "run_times": {"this_property": ["Our DFT code, HSE06 single point (18 atoms, 10 k-points): 35 s on 16 vCPUs (AMD EPYC).", "Our DFT code, HSE06 DFPT permittivity and Born charges with their ground state (18 atoms, 10 k-points): 2.9 min on 16 vCPUs (AMD EPYC).", "Together these used 55 vCPU-minutes."]}}